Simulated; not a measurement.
{"formula": "Fr2PoCl6", "space_group": "Fm-3m", "property": "effective masses", "method": {"name": "r²SCAN+rVV10 without spin–orbit coupling or phonons, as the bare bands' conductivity masses, averaged over each edge's carriers at 300 K", "program": "The DFT code and BoltzTraP2 26.3.1", "known_error": "Without spin–orbit coupling, masses in compounds of Tl, Pb, Bi, Po or At can be far off, and in our tests on two lead chalcogenides were about four times the measured ones or more."}, "notes": ["The distance to the next band is the least at one k-point, among the states within 0.1 eV of the edge.", "Spin–orbit coupling on its heavy atoms can change the masses markedly.", "The remaining notes are on the crystal's structure and ground state.", "Nearly all the compounds of Fr and Po from which the hull is built are copies of like elements' compounds, so a missing competing phase is likelier than usual.", "Without spin–orbit coupling, the gap in r²SCAN+rVV10 of a compound of Pb, Bi or Po can be far wider than the real one, as it is in PbTe and Bi₂Te₃.", "With spin–orbit coupling a gap in r²SCAN+rVV10 is usually too narrow, so it needn't be nearer the real one than the gap without."], "caution": "Some of these results are doubtful; see the notes after them.", "values": {"electron_mass_mₑ": 0.7, "electron_density_of_states_mass_mₑ": 1.8, "effective_density_of_conduction_states_at_300_K_per_cm3": 6.1e+19, "conduction_bottom_at": "L", "distance_to_the_next_conduction_band_eV": 0.63, "hole_mass_mₑ": 2.7, "hole_density_of_states_mass_mₑ": 9.0, "effective_density_of_valence_states_at_300_K_per_cm3": 6.8e+20, "valence_top_at": "W", "distance_to_the_next_valence_band_eV": 0.45}, "structure": {"cell": {"a": 10.579}, "sites": [["Fr", "8c", 0.25, 0.25, 0.25], ["Po", "4a", 0, 0, 0], ["Cl", "24e", 0.2469, 0, 0]], "relaxed_in": "r²SCAN+rVV10", "starting_structure": "a guess, made by putting other elements into another crystal's structure, with its cell estimated from like compounds, by learned potentials and a fit to DFT's volumes"}, "ground_state": {"method": "r²SCAN+rVV10", "program": "dft", "energy_above_hull_meV_per_atom": 0, "magnetic_order": "none"}, "notes_on_the_results": {"notes": ["With spin–orbit coupling the conduction bottom is at Γ, so the electrons' masses may differ from these."]}, "run_times": {"this_property": ["r²SCAN+rVV10 single point with band energies (9 atoms, 3×3×3 k-mesh, bands at 16 k-points): 22 s on 4 vCPUs (Intel Xeon).", "r²SCAN+rVV10 single point with band energies, 4 runs (9 atoms, 3×3×3 k-mesh): from 11 s (bands at 96 k-points) to 43 s (bands at 320 k-points) on 16 vCPUs (Intel Xeon), summing to 1.9 min.", "BoltzTraP2, band interpolation and Boltzmann transport (9 atoms, 4 bands, 280 irreducible k-points): 4 s on 4 vCPUs (AMD EPYC).", "Together these used 32 vCPU-minutes."]}}